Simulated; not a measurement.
{"property": "capture of carriers at a defect's level", "host": "β-Si₃N₄", "formula": "Si3N4", "space_group": "P6_3/m", "defect": "C on a site of Si next to Ge on a site of Si", "symbol": "C_Si–Ge_Si", "level": "(-2/-3)", "method": "Every value is calculated by DFT, and not measured, in our plane-wave PAW DFT code. Each is under its method's name: the screened hybrid HSE06; DD-r²SCAN, which is r²SCAN with a share of 1/ε∞ = 0.248 of unscreened exact exchange; the middle-range hybrid HISS; or plain r²SCAN, whose gap is too narrow. The cell has 168 sites, on r²SCAN's lattice, with one mean-value k-point and smooth cutoffs centred on 480 eV (HSE06 and HISS) and 510 eV (DD-r²SCAN and r²SCAN). Each charge's start came from a search of many sites, shapes and spins in r²SCAN and HSE06, on an earlier build. HSE06 relaxed those starts. To find two states that a downhill path joins, one charge's structure is then given the other charge and relaxed. Each method relaxed both states at those spins, and followed each along the line through the minima, with closed shells kept unpolarised. Lower electronic states were searched for at both minima's structures, and not at the other points. The points take a looser SCF tolerance than the default, which moved a test's energy by under 0.2 meV. Where the carrier leaves its orbital on the defect, the difference of the two curves is extended as a straight line. Levels have Kumagai and Oba's correction (Phys. Rev. B 89, 195205), and count from that method's own band edges. The ions beyond the cell are added, as a second vibration that a point charge displaces, to the relaxation energies, Huang–Rhys factors, light, barriers and cross-sections. Cross-sections follow Alkauskas, Yan and Van de Walle (Phys. Rev. B 90, 075202), on each method's anharmonic curves. All take HSE06's electron–phonon coupling with the bands within 26 meV of the edge, uncorrected for the cell's charge, and a point charge's Sommerfeld factor at HSE06's harmonic mean mass. That analysis is by our own code. There is no spin–orbit coupling, dispersion term, vibrational entropy or narrowing of the gap by vibrations.", "lab_check": {"result": "This kind missed most of the marks that were set before it was compared with measurements. Only its levels passed. The figures are HSE06's, mostly for Si, Ge and GaN, and no gate oxide or silicon nitride was checked.", "levels": "Passed in HSE06 and DD-r²SCAN, and missed in the other two. 55 of 57 were found, and missed by 0.13 eV on average (10% of the gap), and by up to 0.67. DD-r²SCAN's missed by 0.13, HISS's by 0.18 and r²SCAN's by 0.28. Differences within a host missed by 0.14 eV, which is 90% of their mean size, though those over 0.2 eV had the right sign in 93% of pairs. The only three in oxides (Ga₂O₃ and ZnO) were all about 0.4 eV too shallow (34 to 71% of their depth). HSE06's gaps of GaN and AlN are 8% too narrow, and the other hybrids' 5 to 16% too wide. Oxides' gaps may be further off.", "relaxation_energies": "Missed. 20 were too large by 0.17 eV on average (53% of the measured mean), as an offset and not a factor, and the other hybrids' were larger still. In GaN about 0.07 eV of that comes from how the measured ones are defined. Changes within a host were good to 28%, and those over 0.1 eV had the right sign in 96% of pairs. Ten phonon energies were 37% too low, largely as they leave out the ions beyond the cell.", "light": "Missed. All 16 energies were too low, by 0.45 eV on average (17%; DD-r²SCAN's missed by 12% and HISS's by 11%) and by up to 1.3 in ZnO, though changes over 0.2 eV within a host all had the right sign. Ten widths in GaN were within 11% on average, but their order was unreliable.", "cross_sections": "Missed badly. 30 of 44 got a value. The 16 that release under three times their relaxation energy were off by a median factor of 10, and by up to 10⁵. The other 14 were off by a median factor of about 6,000, and by up to 10¹⁰ or more, nearly all too low, as were all 7 at attractive centres.", "barriers": "Missed. The cross-sections' own had a value for only 11, which missed by 0.02 eV on average, or as much as their size. Of the 16 classical barriers on the curves, 8 were under 0.1 eV, and the rest were 0.12 to 2.3 eV. So a high barrier or a small cross-section here doesn't show that the real capture is slow."}, "known_error": "A random sample, of 69 levels of 25 defects, was repeated in HSE06 in a cell about twice as large, at one k-point. In gaps over 2 eV the levels moved by 0.3% of the gap on average, the relaxation energies by 1.5% of their mean and the barriers by 5% of theirs. In narrower gaps those were 1.3%, 7% and 27%, the last mostly in a few cases. Cross-sections typically moved under twofold, but at worst by over 10⁵ (in Ge). By the later, fuller set of those repeats, about one in nine distances between the minima, and one in seven Huang–Rhys factors, moved by 10% or more. Searching 26 crossings in all coordinates changed their barriers by about 20% of their mean, and lowered 5 by over 0.1 eV. In a small cell, VASP's HSE06 repeated 172 sums of the two relaxation energies to 0.3% of their mean in the wider gaps, and to 0.5% in the narrower. In one more it ended in another electronic state, and was 55% higher. A barrier that rests on an extended curve is rough. Searching 61 defects again, with three times the random moves, found a lower state at 7 of their 183 stable charges (4%).", "definitions": "Q is the mass-weighted distance along the straight line from the higher charge's minimum (x = 0) to the lower's (x = 1). A charge's relaxation energy is its energy at the other's structure above its own minimum. Its phonon energy is from the cell's curvature along Q about that minimum, and its Huang–Rhys factor counts the phonons in its relaxation. A barrier on the curves is the least classical energy at which the two states meet, with the carrier at its band's edge. Tunnelling or a crossing off the line can make a real activation energy far lower, and a repulsive centre's field adds to it. Marcus's is (released − λ)²/4λ, for the mean relaxation energy λ, where the two are within twofold. A capture is inverted if it releases more than the final charge's relaxation energy. Light's energies are vertical ones, between the level and that band's edge. They're given where they lie in the gap and both charges keep the carrier on the defect, and don't show that it glows. A width is at half height, for a Gaussian. It takes one vibration along the line for all those in the cell, and so is narrower than they would give wherever soft and stiff ones both take part. A cross-section is for direct capture by many phonons alone, into one final structure, and is the coefficient over √(3kT/m), with the density-of-states mass. It leaves out capture through excited or hydrogen-like states, other vibrations, Auger capture and light, so a real one can be far larger. The carrier is taken to be in its band, though many oxides trap holes by themselves. A host's atom between the sites, with an empty site beside it, has sometimes just swung aside by about 1 Å, with its bonds whole. A small v is a vacancy.", "notes_with_values_in_HSE06_unless_they_name_another_method": ["Some of these results are doubtful; see the notes after them."], "band_gap_eV": {"HSE06": 5.77, "DD-r²SCAN": 6.95, "HISS": 6.62, "r²SCAN": 4.99}, "level_above_valence_band_eV": {"HSE06": 5.23, "DD-r²SCAN": 5.66, "HISS": 5.75, "r²SCAN": 4.48}, "distance_between_the_minima_u½Å": {"HSE06": 5.42, "DD-r²SCAN": 5.46, "HISS": 5.56, "r²SCAN": 5.32}, "longest_move_of_an_atom_Å": {"HSE06": 0.91, "DD-r²SCAN": 0.89, "HISS": 0.9, "r²SCAN": 0.9}, "part_of_each_relaxation_energy_from_ions_beyond_the_cell_eV": 0.21, "states": [{"charge": -2, "net_spin_μB": 0, "structure_in_HSE06": "One Ge lies on a 4-fold site of Si, with 4 N at 1.81 to 1.85 Å. One C lies 0.91 Å from a 4-fold site of Si, with 3 N at 1.48 to 1.51 Å and 1 Si at 1.95 Å. Those two atoms are 2.98 Å apart.", "relaxation_energy_eV": {"HSE06": 1.58, "DD-r²SCAN": 1.66, "HISS": 1.82, "r²SCAN": 1.42}, "phonon_energy_meV": {"HSE06": 59, "DD-r²SCAN": 59, "HISS": 62, "r²SCAN": 56}, "Huang_Rhys_factor": {"HSE06": 25.0, "DD-r²SCAN": 26.0, "HISS": 28.0, "r²SCAN": 23.0}}, {"charge": -3, "net_spin_μB": 1, "structure_in_HSE06": "One Ge lies on a 4-fold site of Si, with 4 N at 1.81 to 1.86 Å. One C lies 0.96 Å from a 4-fold site of Si, with 2 N at 1.43 to 1.45 Å and 1 Si at 1.93 Å. Those two atoms are 2.94 Å apart. Of the host's other atoms, these have drawn together: N–Si from 3.11 to 1.91 Å.", "relaxation_is_a_rough_one_from_an_extended_curve_in": "HSE06, DD-r²SCAN, HISS and r²SCAN", "relaxation_energy_eV": {"HSE06": 2.95, "DD-r²SCAN": 3.34, "HISS": 3.52, "r²SCAN": 2.72}, "phonon_energy_meV": {"HSE06": 53, "DD-r²SCAN": 54, "HISS": 55, "r²SCAN": 51}, "Huang_Rhys_factor": {"HSE06": 54.0, "DD-r²SCAN": 60.0, "HISS": 62.0, "r²SCAN": 51.0}}], "electron_capture": {"reaction": "C_Si–Ge_Si(-2) + e⁻ → C_Si–Ge_Si(-3)", "centre": "repulsive", "energy_released_eV": {"HSE06": 0.54, "DD-r²SCAN": 1.29, "HISS": 0.87, "r²SCAN": 0.51}, "barrier_rests_on_an_extended_curve_in": "DD-r²SCAN", "Marcus's_barrier_eV": {"HSE06": 0.33, "HISS": 0.3, "r²SCAN": 0.29}, "absorbed_light_that_frees_the_carrier_eV": {"HSE06": 2.12, "DD-r²SCAN": 2.95, "HISS": 2.69, "r²SCAN": 1.94}, "doubts_on_the_cross_section": "The coupling along the line is very weak, as it is where symmetry forbids it, so other vibrations, or a band just past the edge, may carry the capture. A point charge overstates the repulsion of so heavy or weakly screened a carrier.", "direct_multiphonon_cross_section_at_300_K_cm²": {"HSE06": "under 1e-24", "DD-r²SCAN": "under 1e-24", "HISS": "under 1e-24", "r²SCAN": "under 1e-24"}, "in_HSE06": {"coupling_eV_per_u½Å": 0.0004, "coupling_taken_at": "C_Si–Ge_Si(-3)", "Sommerfeld_factor_at_300_K": 1.1e-05}}, "hole_capture": {"reaction": "C_Si–Ge_Si(-3) + h⁺ → C_Si–Ge_Si(-2)", "centre": "attractive", "energy_released_eV": {"HSE06": 5.23, "DD-r²SCAN": 5.66, "HISS": 5.75, "r²SCAN": 4.48}, "barrier_on_the_curves_eV": {"HSE06": "not found, as the level stops moving", "DD-r²SCAN": "not found, as the level stops moving", "HISS": "not found, as the level stops moving", "r²SCAN": "not found, as the level stops moving"}, "Marcus's_barrier_eV": {"HSE06": 0.97, "HISS": 0.89, "r²SCAN": 0.7}, "emitted_light_eV": {"HSE06": 3.65, "DD-r²SCAN": 4.0, "HISS": 3.94, "r²SCAN": 3.05}, "its_width_at_0_K_eV": {"HSE06": 0.41, "DD-r²SCAN": 0.41, "HISS": 0.41, "r²SCAN": 0.41}, "no_cross_section": "The curves give none."}, "agreement_between_methods": {"the_level_lies": {"in the gap's upper half": "HSE06, DD-r²SCAN, HISS and r²SCAN"}, "the_electron's_capture_is": {"not inverted": "HSE06, DD-r²SCAN, HISS and r²SCAN"}, "the_hole's_capture_is": {"inverted": "HSE06, DD-r²SCAN, HISS and r²SCAN"}, "range_of_λ_among_the_hybrids_as_percent_of_its_mean": 16}, "atoms_in_HSE06": {"orbital_that_takes_the_carrier": "By Löwdin's projections at x = 0.5 and one k-point, which can make like atoms differ, it has 50% on C1 (mostly p), 15% on N2 (mostly p) and 6% on N3 (mostly p), and 3% on the half of the atoms that is furthest from the defect.", "bonds_and_near_distances_that_change_most_Å_from_-2_to_-3": ["N2–Si3 3.078 → 1.907", "N2–C1 1.506 → 2.527", "N10–Si3 1.742 → 2.064", "Si1–N8 1.900 → 2.130", "Si1–N7 1.738 → 1.808", "Si5–N9 1.719 → 1.654"], "columns": "atom | place at x = 0, in Å from the defect's middle | move to x = 1, in Å | moments at x = 0 and 1, in μB | Bader charges likewise", "nearest_atoms": ["Ge1 | 1.44 0.06 0.38 | -0.03 -0.02 0.01 | 0.00 0.02 | 2.25 2.23", "C1 | -1.44 -0.06 -0.38 | -0.01 -0.24 0.15 | 0.00 0.54 | 0.46 0.14", "N1 | -0.24 -0.64 0.28 | 0.00 -0.14 0.08 | 0.00 0.06 | -1.72 -1.77", "N2 | -1.36 1.33 -0.95 | 0.62 0.49 -0.45 | 0.00 0.03 | -1.95 -2.33", "N3 | -2.71 -0.55 0.27 | -0.01 -0.16 0.06 | 0.00 0.10 | -1.97 -2.02", "N4 | 1.43 1.87 0.40 | -0.04 -0.03 0.00 | 0.00 0.01 | -2.18 -2.15", "N5 | 2.39 -0.43 1.89 | 0.00 -0.02 0.01 | 0.00 0.01 | -2.17 -2.18", "N6 | 2.43 -0.41 -1.12 | -0.01 -0.04 0.01 | 0.00 0.00 | -2.18 -2.18", "Si1 | -1.41 0.26 -2.29 | 0.09 0.07 0.25 | 0.00 0.03 | 3.16 3.13", "Si2 | -0.27 -2.35 0.36 | 0.03 -0.13 0.03 | 0.00 0.03 | 3.18 3.18", "N7 | -2.87 -0.64 -2.57 | 0.04 0.08 0.09 | 0.00 0.01 | -2.40 -2.38", "Si3 | 1.36 2.75 -1.06 | -0.39 -0.15 -0.07 | 0.00 0.00 | 3.19 3.17", "Si4 | -3.48 -1.00 1.79 | -0.03 -0.07 0.04 | 0.00 0.03 | 3.16 3.17", "N8 | -1.42 1.30 -3.88 | -0.03 0.02 -0.04 | 0.00 0.00 | -2.37 -2.33", "N9 | -0.02 3.78 -1.05 | 0.01 0.24 0.05 | 0.00 0.00 | -2.39 -2.40", "N10 | 2.77 3.78 -1.06 | -0.08 -0.03 -0.01 | 0.00 0.00 | -2.40 -2.33", "Si5 | 0.19 5.49 -1.05 | 0.03 0.17 0.01 | 0.00 0.00 | 3.19 3.20"]}, "curves_in_HSE06": {"columns": "x | Q in u½Å | the cell's energy in eV above its own minimum, of C_Si–Ge_Si(-2) | of C_Si–Ge_Si(-3). Brackets mark a point that the curve leaves out, as one charge's electrons are changing their state there or before it, and a dash one that wasn't obtained.", "points": ["-0.36 | -1.95 | 2.637 | (4.225)", "-0.28 | -1.52 | 1.435 | (3.023)", "-0.20 | -1.07 | 0.629 | (2.217)", "-0.13 | -0.71 | 0.248 | (1.835)", "0.00 | 0.00 | 0.000 | (1.582)", "0.12 | 0.68 | 0.147 | (1.714)", "0.25 | 1.36 | 0.455 | (1.821)", "0.38 | 2.03 | 0.773 | 1.582", "0.50 | 2.71 | 1.011 | 1.180", "0.62 | 3.39 | 1.145 | 0.766", "0.75 | 4.07 | 1.203 | 0.395", "0.88 | 4.74 | 1.247 | 0.116", "1.00 | 5.42 | 1.374 | 0.000", "1.14 | 6.20 | 1.810 | 0.227", "1.23 | 6.64 | 2.321 | 0.642", "1.31 | 7.12 | 3.222 | 1.452", "1.40 | 7.57 | 4.504 | 2.659"]}, "host_crystal": {"primitive_cell_Å": ["0.0000 0.0000 -2.9061", "3.8027 -6.5865 0.0000", "-7.6055 0.0000 0.0000"], "supercell_matrix": [[0, 2, 1], [0, 1, -1], [-4, -1, 0]], "nearest_image_Å": 13.2, "means_over_directions_in_r²SCAN": {"optical_permittivity": 4.02, "static_permittivity": 7.75, "mean_longitudinal_optical_phonon_meV": 130}, "masses_of_one_band_and_valley_in_HSE06": {"electron": {"density_of_states": 0.71, "harmonic_mean": 0.47}, "hole": {"density_of_states": 1.0, "harmonic_mean": 0.96}}}, "notes_on_the_results": {"notes_with_values_in_HSE06_unless_they_name_another_method": ["This C_Si–Ge_Si(-2) lies 0.21 eV above the lowest that was found at that charge, and so is metastable. The level between the two charges' lowest states is at 5.44 eV from the valence band's edge.", "C_Si–Ge_Si(-3) is never the lowest charge (a negative U), by at least 0.33 eV: -2 and -4 are equal at 5.11 eV from the valence band's edge.", "In HSE06, DD-r²SCAN, HISS and r²SCAN the level stops moving along the line before it reaches the valence band. An excited state, which an extended curve may follow, or other motions could still take it there, so this doesn't show that holes are captured slowly.", "In HSE06, DD-r²SCAN, HISS and r²SCAN an atom moves by over 0.6 Å, so one straight vibration describes the change only roughly.", "In DD-r²SCAN and HISS the carrier changes its orbital on the defect between the minima. The curves keep to one orbital, so barriers beyond that change are less sure."]}, "run_times": ["HSE06 relaxation and search for lower electronic states in our DFT code, 4 runs (168 atoms): 17 to 26 s each on one H100.", "HSE06 in our DFT code: both charges' relaxations, the points of both curves, and the searches for lower electronic states (168 atoms): 170 s on one H100.", "HSE06 relaxation of the perfect supercell, and band edges in the primitive cell, in our DFT code (168 atoms): 27 s on one H200.", "HSE06 electron–phonon couplings with the band edges in our DFT code (168 atoms): 81 s on one H100.", "DD-r²SCAN in our DFT code: both charges' relaxations, the points of both curves, and the searches for lower electronic states (168 atoms): 199 s on one H100.", "DD-r²SCAN relaxation of the perfect supercell, and band edges in the primitive cell, in our DFT code (168 atoms): 17 s on one H200.", "HISS in our DFT code: both charges' relaxations, the points of both curves, and the searches for lower electronic states (168 atoms): 267 s on one H100.", "HISS relaxation of the perfect supercell, and band edges in the primitive cell, in our DFT code (168 atoms): 37 s on one H200.", "r²SCAN in our DFT code: both charges' relaxations, the points of both curves, and the searches for lower electronic states (168 atoms): 1,122 s on 32 vCPUs (AMD EPYC 9755).", "r²SCAN relaxation of the perfect supercell, and band edges in the primitive cell, in our DFT code (168 atoms): 12 s on 32 vCPUs (AMD EPYC)."]}